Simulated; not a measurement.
{"formula": "Ba4Mn3O7(BO3)", "space_group": "Amm2", "property": "lattice thermal conductivity", "of": {"temperature_K": 300}, "method": {"name": "the phonons' Boltzmann equation with three-phonon, four-phonon and isotope scattering but none by spins, and wave-like tunnelling between branches, on forces from r²SCAN+U", "program": "The DFT code, phono3py 4.13 and FourPhonon 1.3, with our own scripts for the force constants", "known_error": "In our test of r²SCAN near 300 K on 7 crystals with such strongly damped phonons, it was typically a factor of 1.4 from the measured value, and mostly too low. None of those was a metal or a magnet, or held hydrogen."}, "notes": ["The crystal is taken as perfectly ordered, and any mixing of its elements on one kind of site, as in a solid solution, would usually lower the conductivity, and greatly if their masses differ widely.", "The conductivity is a mean over directions, for the perfect lattice as it is at 0 K, whether or not that survives to this temperature.", "The force constants were fitted to the forces in 40 randomly displaced supercells, with Born charges found by perturbation theory with PBEsol+U, on the crystal as relaxed in that, with a U of 3.9 eV on Mn.", "The forces are those of the antiferromagnetic state that was calculated, at 0 K. Heat that the spins carry is left out, and so is their scattering of phonons. That scattering would lower the lattice's part, above all where the spins are disordered. In our test at 300 K, MnF₂, MnO and MnTe, and NiO and Fe₂O₃ with a U, came out at 0.7 to 1.4 times their measured conductivities, but Cr₂O₃ at 3.4 times.", "The strongest bonds set the cubic forces' share, which says little of a loosely held atom.", "The carriers' medians are weighted by the heat that each mode carries, and that of the free path needn't be the product of the other two. These medians follow whichever modes still carry the heat, so more scattering can raise them.", "The carriers' speed along a direction is only its part that way, and the figures that name no direction are of the mean.", "Branches are counted from the lowest at each wavevector.", "The phonons' mesh has 330 wavevectors, and a listed mode's share of the heat is that of all its equivalent wavevectors together. The modes nearest Γ also stand for the longer waves that the mesh misses, so their shares, and those of the lowest frequencies, depend on the mesh. The four-phonon rates are sampled at random, so the lifetime and share of a mode that is scattered mostly that way can be far off.", "Tunnelling between branches is in the conductivity, and is left out of the shares of the heat and of the medians.", "An element's sites are numbered in the order in which the structure lists them.", "The heat capacity and the diffusivity too are the vibrations' alone.", "Wavevectors q are in the reciprocal axes of the conventional cell. After ≡ comes the shortest equivalent one.", "The remaining notes are on the crystal's structure and ground state.", "In our tests on oxides, the gap in r²SCAN with a U missed measured ones by 0.5 eV on average, and was about as often too wide as too narrow.", "r²SCAN+U can choose the wrong magnetic order, or give one to a crystal that really has none."], "caution": "Some of these results are doubtful; see the notes after them.", "structure": {"cell": {"a": 3.853, "b": 16.743, "c": 7.832}, "sites": [["Ba", "4d", 0, 0.1256, -0.001], ["Ba", "4d", 0, 0.1287, 0.5], ["Mn", "2b", 0.5, 0, 0.7552], ["Mn", "4e", 0.5, 0.2412, 0.7494], ["B", "2b", 0.5, 0, 0.2031], ["O", "2a", 0, 0, 0.7255], ["O", "2b", 0.5, 0, 0.025], ["O", "4d", 0, 0.2474, 0.249], ["O", "4e", 0.5, 0.0729, 0.2837], ["O", "4e", 0.5, 0.1158, 0.7454], ["O", "4e", 0.5, 0.2476, 0.9998]], "relaxed_in": "r²SCAN+U (U = 1.7 eV on Mn)", "starting_structure": "a guess, made by putting other elements into another crystal's structure, and relaxing or resizing it with learned potentials"}, "values": {"conductivity_W_per_m_K": 1.7, "conductivity_by_axis_W_per_m_K": {"a": 2.5, "b": 1.1, "c": 1.4}, "isotopically_pure_conductivity_W_per_m_K": 1.7, "conductivity_in_100_nm_grains_W_per_m_K": 1.6, "conductivity_by_axis_within_one_100_nm_grain_W_per_m_K": {"a": 2.4, "b": 1.0, "c": 1.4}, "frequency_below_which_heat_is_carried_in_100_nm_grains_cm-1": {"50%": 203, "90%": 418}, "percent_of_heat_by_the_lowest_three_branches_in_100_nm_grains": 27, "lattice_thermal_diffusivity_mm2_per_s": 0.72, "isochoric_heat_capacity_MJ_per_m3_K": 2.35, "heat_carriers": {"median_free_path_nm": 2.4, "median_speed_km_per_s": 2.3, "median_lifetime_ps": 1.1, "percent_of_heat_capacity_that_carries_half_the_heat": 4.9}, "heat_carriers_along_the_best_direction": {"median_speed_km_per_s": 2.0, "median_lifetime_ps": 1.1, "percent_of_heat_capacity_that_carries_half_the_heat": 4.0}, "heat_carriers_along_the_worst_direction": {"median_speed_km_per_s": 1.9, "median_lifetime_ps": 3.0, "percent_of_heat_capacity_that_carries_half_the_heat": 0.17}, "frequency_below_which_heat_is_carried_cm-1": {"50%": 185, "90%": 405}, "percent_of_heat_by_frequency_cm-1": {"0 to 50": 24, "50 to 100": 15, "100 to 150": 8, "150 to 200": 6, "200 to 250": 15, "250 to 300": 11, "300 to 350": 7, "350 to 400": 4, "400 to 450": 4, "450 to 500": 2, "over 500": 4}, "percent_of_heat_by_branch": {"1": 4, "2": 22, "3": 6, "4": 2, "5": 2, "6": 1, "7 to 54": 62}, "modes_that_carry_the_most_heat": [{"branch": 2, "at": "q = (1/11, 0, 1/5)", "equivalent_wavevectors": 4, "frequency_cm-1": 37, "speed_km_per_s": 3.0, "lifetime_ps": 15, "percent_of_heat": 3.7}, {"branch": 2, "at": "q = (0, 1/3, 0)", "equivalent_wavevectors": 2, "frequency_cm-1": 22, "speed_km_per_s": 3.2, "lifetime_ps": 27, "percent_of_heat": 3.5}, {"branch": 2, "at": "q = (1/11, 0, 0)", "equivalent_wavevectors": 2, "frequency_cm-1": 26, "speed_km_per_s": 3.1, "lifetime_ps": 19, "percent_of_heat": 3.1}, {"branch": 3, "at": "q = (0, 1/3, 0)", "equivalent_wavevectors": 2, "frequency_cm-1": 35, "speed_km_per_s": 4.9, "lifetime_ps": 4.5, "percent_of_heat": 1.4}, {"branch": 1, "at": "q = (0, 1/3, 0)", "equivalent_wavevectors": 2, "frequency_cm-1": 20, "speed_km_per_s": 2.8, "lifetime_ps": 14, "percent_of_heat": 1.4}, {"branch": 3, "at": "q = (1/11, 0, 0)", "equivalent_wavevectors": 2, "frequency_cm-1": 48, "speed_km_per_s": 5.7, "lifetime_ps": 2.1, "percent_of_heat": 1.1}, {"branch": 2, "at": "q = (1/11, 1/3, 0)", "equivalent_wavevectors": 4, "frequency_cm-1": 33, "speed_km_per_s": 2.8, "lifetime_ps": 5.2, "percent_of_heat": 1.1}, {"branch": 2, "at": "q = (0, 0, 1/5)", "equivalent_wavevectors": 2, "frequency_cm-1": 27, "speed_km_per_s": 3.0, "lifetime_ps": 6.6, "percent_of_heat": 1.1}], "heat_capacity_weighted_anharmonic_linewidth_percent_of_frequency": 7.5, "that_linewidth_without_four_phonon_scattering_percent": 3.6, "cubic_forces_at_classical_thermal_displacements_percent_of_harmonic": 15, "four_phonon_percent_of_heat_carrying_phonons_scattering": 22, "tunnelling_percent_of_conductivity": 30}, "ground_state": {"method": "r²SCAN+U", "program": "dft", "energy_above_hull_meV_per_atom": 9, "magnetic_order": "antiferromagnetic"}, "notes_on_the_results": {"notes": ["The conductivity would be 50% higher without four-phonon scattering, and unchanged in the relaxation-time approximation. The rise without four-phonon scattering is more than those collisions' share suggests, partly since it rests on modes with little other scattering, which are sampled coarsely.", "Our own correction for the longest sound waves, which phono3py's mesh samples poorly, gives 6% of the conductivity.", "The grains' walls are taken to scatter every phonon. The conductivity in grains includes 0.51 W/(m K) of tunnelling, which was calculated again with the walls' scattering added to the modes' widths. The values by axis within one grain include tunnelling.", "Tunnelling isn't calculated again for the mean values without four-phonon scattering and with one isotope of each element, but is held at 0.51 W/(m K).", "By the fitted force constants, the lowest optical mode at Γ is 56 cm⁻¹, with 82% of its kinetic energy on O (80% on O4); and the lowest mode of the waves that double the cell, at the zone-boundary point q = (0, 0, 1) ≡ (0, 1, 0), is 37 cm⁻¹, with 44% of its kinetic energy on O (37% on O4) and 43% on Ba (29% on Ba1 and 14% on Ba2). Under 40 cm⁻¹ the fit can be off by tens of cm⁻¹, and can hide a weak instability. A mode can be low because its atoms are heavy, so these shares needn't show which atom is held most loosely.", "At 300 K its phonons are strongly damped. Heat then also shifts their frequencies, which is left out, and can change the value by a third or more.", "The widths and the four-phonon share may be too high, and the conductivity too low, since the crystal has stiff bonds, with phonons up to 1314 cm⁻¹, and where such bonds swing, as in a molecular ion, this method can overstate four-phonon scattering.", "A separate calculation of its harmonic spectrum, by frozen waves, found no imaginary mode at its own wavevectors."]}, "run_times": {"this_property": ["Drawing of randomly displaced supercells: 4 s on 4 vCPUs (AMD EPYC).", "r²SCAN+U single point, 44 runs (spin-polarised): from 63 s (144 atoms, 3 k-points) to 6.9 min (180 atoms, 12 k-points) on 16 vCPUs (AMD EPYC), summing to 93 min.", "PBEsol+U single point, 2 runs (36 atoms, 3×3×3 k-mesh, spin-polarised): 33 to 50 s each on 4 vCPUs (AMD EPYC).", "PBEsol+U single point (36 atoms, 75 k-points, spin-polarised): 24 s on 16 vCPUs (AMD EPYC).", "PBEsol+U search for the lowest filling of the orbitals (36 atoms, 9 k-points, spin-polarised, light settings): 25 s on 4 vCPUs (AMD EPYC).", "PBEsol+U relaxation (36 atoms, 36 k-points, spin-polarised, 6 steps): 32 s on 16 vCPUs (AMD EPYC).", "PBEsol+U single point with band energies, 2 runs (36 atoms, 75 k-points, spin-polarised): 34 s (bands at 4 k-points) and 46 s (bands at 45 k-points) on 16 vCPUs (AMD EPYC).", "PBEsol+U DFPT permittivity and Born charges with their ground state (36 atoms, 48 k-points, further k-points of its own for the field's response, spin-polarised): 4.6 min on 16 vCPUs (AMD EPYC).", "phono3py and FourPhonon, phonon Boltzmann transport with three-phonon scattering and randomly sampled four-phonon processes, after a fit of force constants to given forces (18 atoms, 330 three-phonon q-points): 9.6 min on 16 vCPUs (AMD EPYC).", "Together these used 29 vCPU-hours."]}}